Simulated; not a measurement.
{"formula": "Ni2V2O7", "space_group": "P2_1/c", "property": "magnetic ordering temperature, exchange couplings and magnons", "method": {"name": "r²SCAN+U (U = 2.4 eV on Ni and 1 eV on V) fit to collinear orders' energies, with a classical Monte Carlo", "program": "The DFT code and UppASD 6.0.2", "known_error": "On oxides and fluorides with a U it was mostly too low, and came within a quarter of the measured ordering temperature for 7 of 9 in our first test but only 1 of 11 in a second, where it gave 0.1 to 2 times the measured one, and it was far too high for a ferromagnetic iodide."}, "notes": ["These values belong to the calculated collinear order, which may well not be the real one, and another order would have others.", "The couplings are from the energies of collinear orders, with the relaxed crystal held. 22 runs were made, in cells of up to 88 atoms. The k-meshes have 12 to 24 points.", "The model leaves out anisotropy, which can hold a collinear order against a small gain.", "The Curie–Weiss temperature is much rougher than an ordering temperature, and can have the wrong sign where couplings compete.", "A coupling's neighbours are the number of such pairs that an atom of its first site has, on average.", "With the same couplings, quantum spins S would have mean-field and Curie–Weiss temperatures (S + 1)/S times as large as these classical ones.", "With a U the couplings and magnons may still be too strong. Classical spins order too low, which can hide that in the temperature.", "An element's sites are numbered as they come in the structure.", "The remaining notes are on the crystal's structure and ground state.", "In our tests on oxides of divalent Mn or Ni, the gap in r²SCAN with a U was mostly too narrow, by up to 1.8 eV.", "r²SCAN+U can choose the wrong magnetic order, or give one to a crystal that really has none."], "caution": "Some of these results are doubtful; see the notes after them.", "values": {"neel_temperature_K": null, "mean_field_temperature_K": null, "curie_weiss_temperature_K": -0.92, "model_keeps_the_order": false, "magnon_bandwidth_meV": null, "mean_spins_with_what_they_induce_μB": {"Ni1": 2.0, "Ni2": 2.0}, "chief_couplings": [{"pair": "Ni1–Ni1", "distance_Å": 2.94, "neighbours": 1, "spins": "opposed", "J_meV": -6.66}, {"pair": "Ni1–Ni1", "distance_Å": 4.98, "neighbours": 1, "spins": "opposed", "J_meV": -0.32}, {"pair": "Ni1–Ni1", "distance_Å": 5.14, "neighbours": 2, "spins": "opposed", "J_meV": -0.17}, {"pair": "Ni1–Ni1", "distance_Å": 5.85, "neighbours": 2, "spins": "parallel", "J_meV": 0.19}, {"pair": "Ni1–Ni2", "distance_Å": 3.01, "neighbours": 1, "spins": "opposed", "J_meV": -0.1}, {"pair": "Ni1–Ni2", "distance_Å": 3.05, "neighbours": 1, "spins": "parallel", "J_meV": 1.21}, {"pair": "Ni1–Ni2", "distance_Å": 4.87, "neighbours": 1, "spins": "parallel", "J_meV": 0.23}, {"pair": "Ni1–Ni2", "distance_Å": 5.07, "neighbours": 1, "spins": "opposed", "J_meV": 0.66}, {"pair": "Ni1–Ni2", "distance_Å": 5.2, "neighbours": 1, "spins": "parallel", "J_meV": 0.35}, {"pair": "Ni1–Ni2", "distance_Å": 5.69, "neighbours": 1, "spins": "opposed", "J_meV": 0.08}, {"pair": "Ni1–Ni2", "distance_Å": 5.74, "neighbours": 1, "spins": "opposed", "J_meV": 0.12}, {"pair": "Ni2–Ni2", "distance_Å": 4.94, "neighbours": 2, "spins": "parallel", "J_meV": 0.47}, {"pair": "Ni2–Ni2", "distance_Å": 4.94, "neighbours": 1, "spins": "opposed", "J_meV": -0.22}, {"pair": "Ni2–Ni2", "distance_Å": 5.09, "neighbours": 1, "spins": "opposed", "J_meV": 0.65}]}, "structure": {"cell": {"a": 6.533, "b": 8.295, "c": 9.36, "beta": 99.97}, "sites": [["Ni", "4e", 0.1464, 0.1215, 0.4633], ["Ni", "4e", 0.3035, 0.1127, 0.1792], ["V", "4e", 0.1942, 0.0191, 0.8128], ["V", "4e", 0.3621, 0.7404, 0.0314], ["O", "4e", 0.0282, 0.0836, 0.2477], ["O", "4e", 0.1466, 0.6206, 0.9932], ["O", "4e", 0.1692, 0.1308, 0.9599], ["O", "4e", 0.2558, 0.1416, 0.6813], ["O", "4e", 0.3207, 0.6257, 0.6519], ["O", "4e", 0.3962, 0.6305, 0.3762], ["O", "4e", 0.4272, 0.1261, 0.3949]], "relaxed_in": "r²SCAN+U (U = 2.4 eV on Ni and 1 eV on V)", "starting_structure": "a measured one from the Crystallography Open Database"}, "ground_state": {"method": "r²SCAN+U", "program": "dft", "energy_above_hull_meV_per_atom": 0, "magnetic_order": "antiferromagnetic", "kind_of_order_is_decided_in_this_method": false}, "notes_on_the_results": {"notes": ["They are fitted to E = −Σ J e·e over pairs of unit vectors, so a positive J favours parallel spins. There are 16 couplings, out to 5.8 Å, which take in those of longer bonds. Of the couplings, 2 are too small to tell from none, and taken as none. The fit misses the energies by 0.06 meV per spin, where those energies span 5.3 meV per spin. So large a misfit could hide weak couplings that matter, so the results are rough.", "All of one atom's couplings add up to: Ni1 +8.74, Ni2 +1.54 meV. In such a sum each counts as positive where it favours this order. In the model, parallel spins lie 2.7 meV per spin above this order, with the structure held.", "Cooled in UppASD, the model ends in a spiral or canted state, 0.43 meV per spin below this order. That gain is 14.5% of the cooled state's energy. In that state the Ni1–Ni2 pairs at 5.07 Å that are opposed in this order have a mean cosine of +0.73, and the Ni2–Ni2 pairs at 5.09 Å that are opposed in this order have a mean cosine of +0.84.", "In a classical Monte Carlo (UppASD) the cooled state orders at 6.7 K, against 31 K in mean field. Since that state isn't the collinear order that was calculated, neither of its temperatures is given as a value.", "The remaining notes are on the crystal's structure and ground state.", "The magnetic order is undecided, since the lowest states are too close to rank with confidence."]}, "run_times": {"this_property": ["r²SCAN+U single point, 22 runs (spin-polarised): from 57 s to 2.6 min (both of those: 88 atoms, 12 k-points) on 16 vCPUs, summing to 39 min.", "UppASD, classical Heisenberg Monte Carlo temperature scan with the model's ground state (8 spins and 48 couplings per cell, supercells of some thousands of spins): 42 s on 16 vCPUs (AMD EPYC).", "Together these used 11 vCPU-hours."]}}